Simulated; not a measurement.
{"formula": "ErMoO4Cl", "space_group": "C2/m", "property": "point defect", "of": {"defect": "Nb on Mo's site"}, "method": {"name": "r²SCAN supercell at one k-point, searched from several starting structures in PBEsol, relaxed in VASP, given its energies by single points in our DFT code, corrected for its size, and set against HSE06's band edges", "program": "VASP 6.6.1 for the supercells' structures, with our DFT code for their energies, our DFT code for the band edges and the permittivity, and pydefect 0.10.1 for the correction", "known_error": "Twenty-four acceptors' levels were 0.26 eV from measured ones on average, and mostly too deep; formation energies were 0.5 eV off for Schottky and Frenkel pairs, nearly all in halides, and a like calculation of neutral oxygen vacancies was 0.8 eV off. All those tests but the oxygen vacancies' had VASP's energies for the supercells, and not our DFT code's. The cells weren't relaxed again in our DFT code, which would usually change the energies only slightly."}, "notes": ["Charges from +1 to −1 were calculated, in a supercell of 56 atoms whose images lie 9.9 Å apart. There, at one mean-value k-point, away from Γ, VASP relaxed ten defect structures with PBEsol, and then, with r²SCAN, the best at each charge that the defect held. A relaxation stops, often at its first step in the second functional, once it is predicted to gain under 4 meV more in the first or 8 meV in the second, and that gain is counted. One that runs out of steps may have up to 50 meV left. The size correction (after Kumagai and Oba) uses a static permittivity of 8.2 to 10.2 by axis.", "Aligned by the mean electrostatic potential, HSE06's valence-band top lies 0.51 eV below r²SCAN's, and its conduction-band bottom 0.34 eV above r²SCAN's, whose gap is 2.91 eV with the supercell's settings. The 4f electrons of Er are held in the core, so any band edge, level or trapping that they would bring is left out. Unless it is said below, a deep level stays put while those edges move, so its depth changes by that edge's shift.", "Where Nb has a partly filled d or f shell, its levels are less sure, since r²SCAN misplaces such a shell.", "Only the nearest neighbours are listed, so longer bonds may be left out. In such a compound of Mo, HSE06's gap may be too wide as well as too narrow, and the levels' depths err with it. The edges' error also passes into the formation energies of charged states, and of those with a shallow or localised carrier.", "The remaining notes are on the crystal's structure and ground state.", "Er is calculated as trivalent, with its 4f electrons held in the core, so their moment and levels are left out. Its PAW file is pslibrary's, regenerated with an added f projector that was set by agreement with VASP.", "The gap in r²SCAN is usually too narrow, but the 4f levels that are left out, above all Pr's and Tb's, can really lie inside a wide gap, and make the real one narrower still."], "caution": "Some of these results are doubtful; see the notes after them.", "structure": {"cell": {"a": 10.157, "b": 7.162, "c": 6.785, "beta": 107.41}, "sites": [["Er", "4i", 0.2229, 0, 0.1105], ["Mo", "4i", 0.3626, 0, 0.7314], ["O", "4i", 0.2954, 0, 0.4636], ["O", "4i", 0.4569, 0, 0.1989], ["O", "8j", 0.2006, 0.309, 0.1534], ["Cl", "4i", 0.0093, 0, 0.7645]], "relaxed_in": "r²SCAN", "starting_structure": "a calculated one from the Materials Project"}, "values": {"host_band_gap_eV": 3.76, "stable_charges": [-1], "further_charges_may_be_stable": true, "transition_levels": [], "formation_energy_with_fermi_level_at_valence_band_top_eV": {"-1": 3.55}, "formation_energy_with_fermi_level_in_mid_gap_eV": 1.67, "growth_for_these_energies": {"favours_the_defect": "most", "chemical_potentials_from_elements_at_0_K_eV": {"Nb": -4.43, "Mo": -1.52}, "in_equilibrium_with": ["Cl₂ gas at 1000 K and 1 bar", "solid ErNbO₄ from the Materials Project"]}}, "ground_state": {"method": "r²SCAN", "program": "our DFT code", "energy_above_hull_meV_per_atom": 0, "magnetic_order_without_4f_moments": "none"}, "notes_on_the_results": {"notes": ["The formation energies and levels are from single points in our DFT code with r²SCAN, at the same k-point, on the structures that VASP relaxed: the perfect cell's and the defect's at charges of +1, 0 and −1, and also as the trapped hole distorts it. The elements' energies are our DFT code's too, as the chemical potentials are. The structures, the spins, the orbitals that decide which states count and the relaxation that follows a capture are VASP's. So are r²SCAN's own gap and band edges above, and the energy by which the perfect crystal traps a carrier, which therefore compares only roughly with the energies here. Our DFT code holds the 4f electrons of Er in the core too, with an f projector that was set by agreement with VASP.", "It isn't known whether the defect can turn positive.", "At a charge of −1, it has 4 O at 1.84 to 1.89 Å, where Mo had 4 O at 1.74 to 1.79 Å. At a charge of 0 the defect has the localised hole. 45% of its orbital is on one Cl, with 36% on one O and 6% on one Nb nearby. The Cl's 2 bonds to Er, of 2.67 to 2.75 Å, lengthen by between 0.04 and 0.57 Å. The angle between those two bonds closes from 107° to 96°. Of the atoms that hold it, one Cl and one O close from 3.06 to 2.45 Å.", "At a charge of +1 it or the atoms near it can rearrange, but the best such structure that was found misses being stable by 0.80 eV where it comes nearest: it has 5 O at 1.83 to 2.08 Å, where Mo had 4 O at 1.74 to 1.79 Å, and lies 0.6 Å off the site, and one O atom has moved 1.6 Å off its site, and two O have formed a bond of 1.47 Å.", "The following capture's numbers are only for information, and aren't settled, since the energy of one of its two charges isn't. At a charge of 0 the defect can capture an electron from the conduction-band bottom, which frees 2.81 eV. The atoms then move, by 4.2 amu^½ Å in mass-weighted distance, and give 1.56 eV to phonons, so the emission peaks at 1.25 eV. Of that relaxation, 0.34 eV is the correction for the cell's size, mostly for the ions' polarisation beyond it. The motion and its forces are only those within the cell. By the forces that set off that motion, the phonons' mean energy is 50 meV, and so the Huang–Rhys factor is 31. That makes the band 0.66 eV wide at half its height in the cold, and 0.76 eV at 300 K. The two states' parabolas cross 0.25 eV up, which is the classical barrier to capture without light. Any error in HSE06's gap passes into these energies.", "A hole traps itself beside it by 0.97 eV, and in the perfect crystal by 0.87 eV, both by VASP, so the defect hardly binds it, and the energy and levels at a charge of 0 aren't counted.", "These numbers aren't settled, and are only for information. With the Fermi level at the valence-band top, the formation energy came out at 3.40 eV at a charge of +1 and 2.60 eV at 0. A localised carrier's energy is from an orbital of the distorted cell without it, and moves with its band edge from r²SCAN to HSE06. Counted from the valence-band top, the runs put the level (0/−1) at 0.95 eV.", "Cl₂ and O₂ are taken as no richer than at 1000 K and 1 bar, and all else is at 0 K. With the Fermi level less than 0.21 eV below the conduction-band bottom its energy is below zero, so it would form until it had pushed the Fermi level back."]}, "run_times": {"this_property": ["Our DFT code, r²SCAN single point (14 atoms, 48 k-points): 9 s on 4 vCPUs (AMD EPYC).", "Our DFT code, HSE06 single point with band energies (14 atoms, 48 k-points, bands at 5 k-points): 2.3 min on 16 vCPUs (AMD EPYC).", "Our DFT code, r²SCAN single point with band energies (14 atoms, 84 k-points, bands at 4 k-points): 12 s on 4 vCPUs (AMD EPYC).", "Our DFT code, r²SCAN DFPT Γ-point phonons, permittivity and Born charges with their ground state (14 atoms, 48 k-points): 4.8 min on 16 vCPUs (AMD EPYC).", "pydefect, finite-size charge corrections, 17 runs: 2 to 6 s each on 4 vCPUs, summing to 52 s.", "Our DFT code, r²SCAN single point, 5 runs (56 atoms, 1 k-point): from 7 s (charged cell) to 21 s on 16 vCPUs (Intel Xeon), summing to 62 s.", "Our DFT code, r²SCAN single point with band energies (14 atoms, 84 k-points, bands at 14 k-points): 6 s on 16 vCPUs (Intel Xeon).", "Its runs, timed or not, include those on the perfect crystal, and any on an element, but not those behind its hull of competing phases."]}}